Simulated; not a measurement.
{"formula": "IrAl", "space_group": "Pm-3m", "property": "relaxed structure and ground state", "method": {"name": "rev-vdW-DF2", "program": "VASP 6.6.1", "in_general": "The crystal is relaxed with density functional theory in VASP, a plane-wave PAW code, using rev-vdW-DF2, a nonlocal van der Waals functional, with spin. DFT starts from a learned potential's guess (PET-MAD or PET-OMat) where that lies near the starting structure, and from the starting structure too where the guess goes far. A few collinear magnetic orders are tried wherever a moment survives, and the relaxation keeps the starting symmetry unless such an order lowers it. All this is at 0 K, for perfectly ordered crystals, without zero-point energy, spin–orbit coupling or a Hubbard U. VASP gives the energies, forces and stresses, and our own optimiser moves the atoms and the cell, with the stress corrected for the finite cutoff."}, "structure": {"cell": {"a": 3.004}, "sites": [["Ir", "1a", 0, 0, 0], ["Al", "1b", 0.5, 0.5, 0.5]], "relaxed_in": "rev-vdW-DF2", "starting_structure": "a calculated one from the Open Quantum Materials Database", "before_relaxation": {"space_group": "Pm-3m", "cell": {"a": 2.998}, "sites": [["Ir", "1a", 0, 0, 0], ["Al", "1b", 0.5, 0.5, 0.5]]}}, "values": {"volume_Å3_per_atom": 13.56, "density_g_per_cm3": 13.43, "formation_energy_eV_per_atom": -0.932, "band_gap_eV": 0.0, "magnetic_order": "none"}, "notes_on_the_results": {"notes": ["Relaxed IrAl: space group Pm-3m, 2 atoms in the primitive cell, 13.56 Å³ per atom, 13.43 g/cm³", "Neighbours: Ir has 8 Al at 2.60 Å and 6 Ir at 3.00 Å. Al has 8 Ir at 2.60 Å and 6 Al at 3.00 Å.", "Formation energy: −0.932 eV per atom, from fcc Ir (space group Fm-3m) and fcc Al (space group Fm-3m).", "Magnetism: no moments. No lower state came from starting with parallel spins.", "Band gap (rev-vdW-DF2): none, so it is a metal. Its electrons could fill whole bands, but these overlap the next by at least 1.59 eV. The density of states at the Fermi level, averaged over about 0.1 eV, is 0.21 per eV per atom."]}, "run_times": {"this_calculation": ["The learned potential PET-MAD, first guess at the structure, which DFT may not use (2 atoms): 12 s on 4 vCPUs (AMD EPYC).", "VASP, rev-vdW-DF2 single point, 3 runs (2 atoms, light settings): from 12 s (1,458 k-points) to 21 s (256 k-points, spin-polarised) on 16 vCPUs, summing to 47 s.", "The learned potential PET-OMat, finite-difference Hessian to precondition DFT's relaxation, 2 runs (2 atoms): 8 to 12 s each on 4 vCPUs (AMD EPYC).", "VASP, rev-vdW-DF2 relaxation, 2 runs (2 atoms, 3 steps): 32 s (13×13×13 k-mesh) and 34 s (4,000 k-points) on 16 vCPUs (AMD EPYC).", "VASP, rev-vdW-DF2 single point with band energies (2 atoms, 1,458 k-points, bands at 146 k-points): 27 s on 16 vCPUs (AMD EPYC).", "Together these used 39 vCPU-minutes."]}}